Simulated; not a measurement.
{"formula": "Y2Ni8P", "space_group": "Amm2", "property": "magnetic ground state among collinear orders", "method": {"name": "r²SCAN", "program": "dft", "known_error": "On metals of V to Ni other than oxides and halides in our tests, it told rightly whether a magnet has a net moment or is an antiferromagnet in 82 of 96, made strong magnets' net moments 14% too large on average, and gave moments to 13 of 22 that have no magnetic order. Its competing phases and elements may have used any of our builds. Put on one zero, their energies agreed within 0.13 meV per atom in nine of ten, but about one magnetic run in fifty ended in another state."}, "notes": ["The moments are spins alone, and a site's is that within a sphere whose radius is about 0.4 of its atom's shortest bond.", "A label such as Ni1 counts that element's sites, in the structure's order.", "Moments that are too large can reverse the polarisation's sign, as they do in iron.", "In our tests r²SCAN made most magnetic metals' net moments too large, a few by over half. A weak moment can be several times too large, and even a large one may not be real."], "caution": "Some of these results are doubtful; see the notes after them.", "values": {"magnetic_order": "ferromagnetic", "kind_of_order_is_decided_in_this_method": false, "net_moment_μB_per_formula_unit": 1.29, "magnetisation_T": 0.1, "site_moments_μB": {"Ni1": 0.07, "Ni3": 0.29, "Ni4": 0.18, "Ni5": 0.34}, "spin_polarisation_at_fermi_level_percent": -20, "list_of_orders": [{"order": "spins opposed in all of the Ni4–Ni4 pairs at 3.74 Å", "energy_meV_per_magnetic_atom": -0.4}, {"order": "parallel spins", "energy_meV_per_magnetic_atom": 0}, {"order": "no moments", "energy_meV_per_magnetic_atom": 1.9}]}, "structure": {"cell": {"a": 3.861, "b": 16.03, "c": 4.817}, "sites": [["Y", "4d", 0, 0.12, 0], ["Ni", "2a", 0, 0, 0.5006], ["Ni", "2b", 0.5, 0, 0.8192], ["Ni", "4d", 0, 0.2071, 0.501], ["Ni", "4e", 0.5, 0.1166, 0.4988], ["Ni", "4e", 0.5, 0.2488, 0.7535], ["P", "2b", 0.5, 0, 0.2645]], "relaxed_in": "r²SCAN", "starting_structure": "a calculated one, made by putting other elements into a structure from the Materials Project or the Crystallography Open Database and relaxing it with the learned potential PET-OMat"}, "ground_state": {"method": "r²SCAN", "program": "dft", "energy_above_hull_meV_per_atom": 16}, "notes_on_the_results": {"notes": ["By their coarse meshes of k-points, the list's energies can be several meV off.", "The polarisation is averaged over about 0.1 eV, and is negative since it favours the minority spin.", "The magnetic order is undecided, since the lowest states are too close to rank with confidence. One of them has opposed spins and no net moment, and the values are for another. DFT often gives a metal weak moments that the real one lacks, so this one's may not be real.", "This is the lowest state found from 43 collinear starts. The list's distances and energies, per magnetic atom, are from rougher runs with fewer k-points, on the structure relaxed from parallel spins. With the two compared states relaxed and with the full k-points, the best other state lies 0.3 meV per magnetic atom higher. The atoms that count as magnetic here are 3/4 of the Ni."]}}